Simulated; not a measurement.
{"formula": "La2AuZn5", "space_group": "Cmcm", "property": "plasma frequency and Fermi velocity", "method": {"name": "r²SCAN", "program": "The DFT code and BoltzTraP2 26.3.1", "known_error": "In our tests on 28 metals, its plasma frequencies missed the measured ones by 13% in the median and were mostly too high, most of all in the magnets Fe and FeSn, at 1.7 and 2.6 times the measured."}, "notes": ["BoltzTraP2 interpolated the bands from 770 irreducible k-points. The sums over the Fermi surface are at 300 K, without spin–orbit coupling. The plasma frequency is Drude's, unscreened. All electrons are taken to have one mean free path λ, which isn't calculated. Correlations that make electrons heavier are left out."], "values": {"plasma_frequency_eV": 3.31, "rms_fermi_velocity_1e5_m_per_s": 3.84, "resistivity_times_mean_free_path_1e-16_ohm_m2": 18.2, "lowest_plasma_frequency_eV": 2.44, "highest_plasma_frequency_eV": 3.91, "resistivity_times_mean_free_path_along_best_axis_1e-16_ohm_m2": 13.3, "resistivity_times_mean_free_path_along_worst_axis_1e-16_ohm_m2": 31.5}, "structure": {"cell": {"a": 4.384, "b": 16.662, "c": 9.088}, "sites": [["La", "4a", 0, 0, 0], ["La", "4c", 0, 0.2005, 0.25], ["Au", "4c", 0, 0.5547, 0.25], ["Zn", "4c", 0, 0.3977, 0.25], ["Zn", "8f", 0, 0.1841, 0.611], ["Zn", "8f", 0, 0.3447, 0.5157]], "relaxed_in": "r²SCAN", "starting_structure": "a calculated one from the Alexandria database"}, "ground_state": {"method": "r²SCAN", "program": "dft", "energy_above_hull_meV_per_atom": 15, "magnetic_order": "none"}, "notes_on_the_results": {"notes": ["The plasma frequency is 3.91 eV along a, 3.41 along c and 2.44 along b, with a root mean square of 3.31. On their own k-mesh, these sums have 0.59 states per eV and atom at the Fermi level.", "The resistivity times λ is 13.3 × 10⁻¹⁶ Ω m² along a, 17.2 along c and 31.5 along b, with a harmonic mean of 18.2."]}, "run_times": {"this_property": ["r²SCAN single point with band energies, 7 runs (16 atoms, 160 k-points): from 17 s (bands at 64 k-points) to 66 s (bands at 770 k-points) on 16 vCPUs (AMD EPYC), summing to 4.4 min.", "BoltzTraP2, band interpolation and Boltzmann transport, 4 runs (16 atoms, 11 bands): from 3 s (64 irreducible k-points) to 6 s (770 irreducible k-points) on 4 vCPUs (AMD EPYC), summing to 16 s.", "Together these used 71 vCPU-minutes."]}}